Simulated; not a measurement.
{"material": "In₀.₁₂₅Ga₀.₈₇₅N/GaN on Al₀.₁₂₅Ga₀.₈₇₅N(0001)", "family": "junctions of wurtzite nitrides and oxides", "design": {"substrate": "Al0.125Ga0.875N", "face": "0001", "first": "In0.125Ga0.875N", "second": "GaN"}, "junction": "In₀.₁₂₅Ga₀.₈₇₅N/GaN on Al₀.₁₂₅Ga₀.₈₇₅N(0001)", "substrate": "Al0.125Ga0.875N", "face": "0001", "method": "VASP. Each layer is strained to the substrate's lattice and relaxed in r²SCAN+rVV10. Its band edges are HSE06's, plus the shift that spin–orbit coupling gives the valence edge in r²SCAN. A superlattice of the two, relaxed in r²SCAN, lines them up. An alloy's conduction edge is the centre of its lowest unfolded valley.", "check_against_measurements": {"summary": "Against ten measured wurtzite junctions, all with GaN or ZnO as one side, changes in the barrier for holes were worse than predicting none. That comes from ScAlN on GaN, which missed a second-hand value (Jin et al., 2020, as quoted by Lonergan et al., 2026) by 0.79 eV. Our DFT code gives the same barrier within 0.01, and the cause is unchecked. Scandium was left out of these rules after that was seen. The other nine missed by 0.07 on average, where their measured barriers average only 0.11 and none is over 0.25, so they miss the bar too. Of four barriers for electrons, two came out at about half the measured value, and one at over twice it. Larger barriers are unchecked, and the gaps weren't scored.", "properties": {"barrier for electrons": {"bar": "missed, with only four measured junctions against the six needed, which were 0.18 eV off on barriers that average 0.33", "least_change_taken_as_resolved": "0.35 eV"}, "barrier for holes": {"bar": "missed, with an error in a change of 0.25 eV, or 0.09 without one junction with scandium, where predicting no change has 0.17 and the bar is half of that", "least_change_taken_as_resolved": "0.35 eV"}}, "failed": {"barrier for holes, counting one junction with scandium, which was then left out of the family": "an error in a change of 0.25 eV, against a bar of 0.09 and 0.17 for predicting no change"}}, "limits": "The atoms are at rest and the interfaces abrupt. Each layer is taken as coherent and uniform, whether or not it could be grown so. This method's gaps are mostly too small, by up to about 0.3 eV in cubic III–V compounds, 0.5 in cubic II–VI ones and 0.9 in ZnO, so it can close a narrow gap that is really open. On this polar face the layers' polarisation gives them fields. The barriers are the steps at the interfaces, without those. An alloy's small cell can split its top valence bands without any strain, which lifts its valence edge. The small cell also mixes the valleys, so the conduction edge can lie 0.3 eV above the cell's lowest level, and is then uncertain by about 0.1. The line-up is the mean over two cuts of the alloy's cell, of which the first is shown.", "definition": "A barrier is the step in energy that a carrier meets in passing from the first layer into the second, as the mean of the superlattice's two interfaces. For electrons it is the second layer's conduction edge less the first's, and for holes the first layer's valence edge less the second's.", "barriers_eV": {"HSE06": {"electrons": 0.353, "holes": 0.158}, "HSE06 with spin–orbit coupling": {"electrons": 0.353, "holes": 0.159}}, "alignment_as_calculated": "of type I, with both carriers in the first layer, though its smaller barrier is near enough to zero for the method's error to change the type", "fields_along_0001_in_the_superlattices_layers_MV_per_cm": [-1.1, 1.6], "first_layer": {"material": "In0.125Ga0.875N", "cell": "one special quasirandom structure of 32 atoms", "unstrained_a_by_Vegards_law_A": 3.227, "mean_strain_in_plane_percent": -1.7, "strain_along_growth_axis_percent": 0.99, "mean_tensile_stress_in_plane_GPa": -7.5, "mean_bond_lengths_A": {"Ga–N": 1.941, "In–N": 2.086}, "band_gap_eV": {"HSE06": 2.733, "HSE06 with spin–orbit coupling": 2.73}, "HSE06_valleys_above_conduction_edge_eV": {"Γ": [0.0], "U": [2.33, 2.31, 2.33], "K": [3.17], "M": [3.56, 3.55, 3.56]}, "r2SCAN_splitting_of_top_two_valence_bands_by_strain_and_the_cells_low_symmetry_eV": 0.017, "structure_before_relaxing": {"cell_A": [[6.344, 0.0, 0.0], [-3.172, 5.494, 0.0], [0.0, 0.0, 10.605]], "symbols": ["In", "N", "Ga", "N", "Ga", "N", "Ga", "N", "Ga", "N", "In", "N", "Ga", "N", "Ga", "N", "Ga", "N", "Ga", "N", "Ga", "N", "Ga", "N", "Ga", "N", "Ga", "N", "Ga", "N", "Ga", "N"], "positions_A": [[-0.0, 1.831, 1.326], [-0.0, 1.831, 3.314], [1.586, 0.916, 3.977], [1.586, 0.916, 0.663], [-0.0, 1.831, 6.628], [-0.0, 1.831, 8.616], [1.586, 0.916, 9.279], [1.586, 0.916, 5.965], [-1.586, 4.578, 1.326], [-1.586, 4.578, 3.314], [-0.0, 3.663, 3.977], [-0.0, 3.663, 0.663], [-1.586, 4.578, 6.628], [-1.586, 4.578, 8.616], [-0.0, 3.663, 9.279], [-0.0, 3.663, 5.965], [3.172, 1.831, 1.326], [3.172, 1.831, 3.314], [4.758, 0.916, 3.977], [4.758, 0.916, 0.663], [3.172, 1.831, 6.628], [3.172, 1.831, 8.616], [4.758, 0.916, 9.279], [4.758, 0.916, 5.965], [1.586, 4.578, 1.326], [1.586, 4.578, 3.314], [3.172, 3.663, 3.977], [3.172, 3.663, 0.663], [1.586, 4.578, 6.628], [1.586, 4.578, 8.616], [3.172, 3.663, 9.279], [3.172, 3.663, 5.965]]}, "structure_after_relaxing": {"cell_A": [[6.344, 0.0, 0.0], [-3.172, 5.494, 0.0], [0.0, 0.0, 10.6]], "symbols": ["In", "N", "Ga", "N", "Ga", "N", "Ga", "N", "Ga", "N", "In", "N", "Ga", "N", "Ga", "N", "Ga", "N", "Ga", "N", "Ga", "N", "Ga", "N", "Ga", "N", "Ga", "N", "Ga", "N", "Ga", "N"], "positions_A": [[-0.0, 1.823, 1.335], [-0.0, 1.735, 3.431], [1.594, 0.901, 4.014], [1.687, 0.873, 0.577], [0.0, 1.802, 6.672], [0.0, 1.82, 8.632], [1.606, 0.913, 9.252], [1.592, 0.9, 5.979], [-1.59, 4.593, 1.279], [-1.676, 4.639, 3.228], [0.0, 3.705, 4.056], [0.0, 3.77, 0.589], [-1.611, 4.576, 6.678], [-1.605, 4.577, 8.616], [-0.0, 3.676, 9.243], [-0.0, 3.66, 6.16], [3.172, 1.823, 1.321], [3.172, 1.827, 3.309], [4.75, 0.901, 4.014], [4.657, 0.873, 0.577], [3.172, 1.835, 6.621], [3.172, 1.842, 8.571], [4.738, 0.913, 9.252], [4.752, 0.9, 5.979], [1.59, 4.593, 1.279], [1.676, 4.639, 3.228], [3.172, 3.675, 3.951], [3.172, 3.652, 0.643], [1.611, 4.576, 6.678], [1.605, 4.577, 8.616], [3.172, 3.652, 9.284], [3.172, 3.663, 5.932]]}}, "second_layer": {"material": "GaN", "cell": "four atoms", "unstrained_a_by_Vegards_law_A": 3.182, "mean_strain_in_plane_percent": -0.31, "strain_along_growth_axis_percent": 0.15, "mean_tensile_stress_in_plane_GPa": -1.4, "mean_bond_lengths_A": {"Ga–N": 1.944}, "band_gap_eV": {"HSE06": 3.243, "HSE06 with spin–orbit coupling": 3.241}, "HSE06_valleys_above_conduction_edge_eV": {"Γ": [0.0], "U": [2.16, 2.16, 2.16], "K": [3.04], "M": [3.17, 3.17, 3.17]}, "r2SCAN_splitting_of_top_two_valence_bands_eV": 0.004, "structure_before_relaxing": {"cell_A": [[3.172, 0.0, 0.0], [-1.586, 2.747, 0.0], [0.0, 0.0, 5.191]], "symbols": ["Ga", "N", "Ga", "N"], "positions_A": [[-0.0, 1.831, 1.298], [-0.0, 1.831, 3.244], [1.586, 0.916, 3.893], [1.586, 0.916, 0.649]]}, "structure_after_relaxing": {"cell_A": [[3.172, 0.0, 0.0], [-1.586, 2.747, 0.0], [0.0, 0.0, 5.189]], "symbols": ["Ga", "N", "Ga", "N"], "positions_A": [[0.0, 1.831, 1.295], [0.0, 1.831, 3.246], [1.586, 0.916, 3.889], [1.586, 0.916, 0.651]]}}, "superlattice_before_relaxing": {"cell_A": [[6.344, 0.0, 0.0], [-3.172, 5.494, 0.0], [0.0, 0.0, 31.467]], "symbols": ["In", "N", "Ga", "N", "Ga", "N", "Ga", "N", "Ga", "N", "In", "N", "Ga", "N", "Ga", "N", "Ga", "N", "Ga", "N", "Ga", "N", "Ga", "N", "Ga", "N", "Ga", "N", "Ga", "N", "Ga", "N", "In", "N", "Ga", "N", "Ga", "N", "In", "N", "Ga", "N", "Ga", "N", "Ga", "N", "Ga", "N", "Ga", "N", "Ga", "N", "Ga", "N", "Ga", "N", "Ga", "N", "Ga", "N", "Ga", "N", "Ga", "N", "Ga", "N", "Ga", "N", "Ga", "N", "Ga", "N", "Ga", "N", "Ga", "N", "Ga", "N", "Ga", "N", "Ga", "N", "Ga", "N", "Ga", "N", "Ga", "N", "Ga", "N", "Ga", "N", "Ga", "N", "Ga", "N"], "positions_A": [[-0.0, 1.823, 1.335], [-0.0, 1.735, 3.431], [1.594, 0.901, 4.014], [1.687, 0.873, 0.577], [0.0, 1.802, 6.672], [0.0, 1.82, 8.632], [1.606, 0.913, 9.252], [1.592, 0.9, 5.979], [-1.59, 4.593, 1.279], [-1.676, 4.639, 3.228], [0.0, 3.705, 4.056], [-0.0, 3.77, 0.589], [-1.611, 4.576, 6.678], [-1.605, 4.577, 8.616], [-0.0, 3.676, 9.243], [-0.0, 3.66, 6.16], [3.172, 1.823, 1.321], [3.172, 1.827, 3.309], [4.75, 0.901, 4.014], [4.657, 0.873, 0.577], [3.172, 1.835, 6.621], [3.172, 1.842, 8.571], [4.738, 0.913, 9.252], [4.752, 0.9, 5.979], [1.59, 4.593, 1.279], [1.676, 4.639, 3.228], [3.172, 3.675, 3.951], [3.172, 3.652, 0.643], [1.611, 4.576, 6.678], [1.605, 4.577, 8.616], [3.172, 3.652, 9.284], [3.172, 3.663, 5.932], [-0.0, 1.823, 11.935], [-0.0, 1.735, 14.031], [1.594, 0.901, 14.614], [1.687, 0.873, 11.177], [-1.59, 4.593, 11.879], [-1.676, 4.639, 13.828], [0.0, 3.705, 14.656], [-0.0, 3.77, 11.189], [3.172, 1.823, 11.921], [3.172, 1.827, 13.909], [4.75, 0.901, 14.614], [4.657, 0.873, 11.177], [1.59, 4.593, 11.879], [1.676, 4.639, 13.828], [3.172, 3.675, 14.55], [3.172, 3.652, 11.242], [0.0, 1.831, 17.194], [-0.0, 1.831, 19.145], [1.586, 0.916, 19.789], [1.586, 0.916, 16.551], [0.0, 1.831, 22.383], [-0.0, 1.831, 24.334], [1.586, 0.916, 24.978], [1.586, 0.916, 21.74], [0.0, 1.831, 27.572], [-0.0, 1.831, 29.523], [1.586, 0.916, 30.167], [1.586, 0.916, 26.929], [-1.586, 4.578, 17.194], [-1.586, 4.578, 19.145], [-0.0, 3.663, 19.789], [-0.0, 3.663, 16.551], [-1.586, 4.578, 22.383], [-1.586, 4.578, 24.334], [-0.0, 3.663, 24.978], [-0.0, 3.663, 21.74], [-1.586, 4.578, 27.572], [-1.586, 4.578, 29.523], [-0.0, 3.663, 30.167], [-0.0, 3.663, 26.929], [3.172, 1.831, 17.194], [3.172, 1.831, 19.145], [4.758, 0.916, 19.789], [4.758, 0.916, 16.551], [3.172, 1.831, 22.383], [3.172, 1.831, 24.334], [4.758, 0.916, 24.978], [4.758, 0.916, 21.74], [3.172, 1.831, 27.572], [3.172, 1.831, 29.523], [4.758, 0.916, 30.167], [4.758, 0.916, 26.929], [1.586, 4.578, 17.194], [1.586, 4.578, 19.145], [3.172, 3.663, 19.789], [3.172, 3.663, 16.551], [1.586, 4.578, 22.383], [1.586, 4.578, 24.334], [3.172, 3.663, 24.978], [3.172, 3.663, 21.74], [1.586, 4.578, 27.572], [1.586, 4.578, 29.523], [3.172, 3.663, 30.167], [3.172, 3.663, 26.929]]}, "superlattice_after_relaxing": {"cell_A": [[6.344, 0.0, 0.0], [-3.172, 5.494, 0.0], [0.0, 0.0, 31.467]], "symbols": ["In", "N", "Ga", "N", "Ga", "N", "Ga", "N", "Ga", "N", "In", "N", "Ga", "N", "Ga", "N", "Ga", "N", "Ga", "N", "Ga", "N", "Ga", "N", "Ga", "N", "Ga", "N", "Ga", "N", "Ga", "N", "In", "N", "Ga", "N", "Ga", "N", "In", "N", "Ga", "N", "Ga", "N", "Ga", "N", "Ga", "N", "Ga", "N", "Ga", "N", "Ga", "N", "Ga", "N", "Ga", "N", "Ga", "N", "Ga", "N", "Ga", "N", "Ga", "N", "Ga", "N", "Ga", "N", "Ga", "N", "Ga", "N", "Ga", "N", "Ga", "N", "Ga", "N", "Ga", "N", "Ga", "N", "Ga", "N", "Ga", "N", "Ga", "N", "Ga", "N", "Ga", "N", "Ga", "N"], "positions_A": [[-0.0, 1.826, 1.351], [-0.0, 1.738, 3.445], [1.595, 0.906, 4.022], [1.686, 0.877, 0.599], [-0.0, 1.803, 6.669], [-0.0, 1.82, 8.628], [1.606, 0.912, 9.238], [1.592, 0.901, 5.985], [-1.593, 4.6, 1.301], [-1.677, 4.644, 3.246], [-0.0, 3.708, 4.059], [-0.0, 3.778, 0.626], [-1.611, 4.576, 6.675], [-1.605, 4.576, 8.612], [-0.0, 3.676, 9.231], [-0.0, 3.661, 6.163], [3.172, 1.829, 1.333], [3.172, 1.832, 3.321], [4.749, 0.906, 4.022], [4.658, 0.877, 0.599], [3.172, 1.836, 6.62], [3.172, 1.842, 8.567], [4.738, 0.912, 9.238], [4.752, 0.901, 5.985], [1.593, 4.6, 1.301], [1.677, 4.644, 3.246], [3.172, 3.678, 3.96], [3.172, 3.661, 0.661], [1.611, 4.576, 6.675], [1.605, 4.576, 8.612], [3.172, 3.652, 9.275], [3.172, 3.663, 5.937], [0.0, 1.82, 11.909], [0.0, 1.731, 14.004], [1.596, 0.899, 14.579], [1.688, 0.871, 11.162], [-1.59, 4.591, 11.858], [-1.678, 4.637, 13.804], [0.0, 3.702, 14.616], [-0.0, 3.769, 11.175], [3.172, 1.822, 11.9], [3.172, 1.826, 13.883], [4.748, 0.899, 14.579], [4.656, 0.871, 11.162], [1.59, 4.591, 11.858], [1.678, 4.636, 13.804], [3.172, 3.672, 14.523], [3.172, 3.651, 11.229], [0.0, 1.796, 17.212], [0.0, 1.811, 19.159], [1.588, 0.912, 19.806], [1.595, 0.895, 16.539], [0.0, 1.831, 22.387], [0.0, 1.834, 24.332], [1.584, 0.918, 24.979], [1.588, 0.915, 21.749], [-0.0, 1.838, 27.58], [-0.0, 1.841, 29.535], [1.605, 0.919, 30.141], [1.583, 0.922, 26.924], [-1.607, 4.573, 17.234], [-1.598, 4.575, 19.173], [0.0, 3.652, 19.784], [0.0, 3.656, 16.717], [-1.582, 4.576, 22.387], [-1.584, 4.581, 24.332], [0.0, 3.664, 24.979], [0.0, 3.659, 21.736], [-1.589, 4.582, 27.562], [-1.592, 4.581, 29.505], [-0.0, 3.688, 30.156], [-0.0, 3.667, 26.925], [3.172, 1.826, 17.187], [3.172, 1.828, 19.142], [4.756, 0.912, 19.806], [4.749, 0.895, 16.539], [3.172, 1.828, 22.398], [3.172, 1.832, 24.34], [4.76, 0.918, 24.979], [4.756, 0.915, 21.749], [3.172, 1.843, 27.553], [3.172, 1.849, 29.491], [4.739, 0.919, 30.141], [4.761, 0.922, 26.924], [1.608, 4.573, 17.234], [1.598, 4.575, 19.173], [3.172, 3.651, 19.817], [3.172, 3.657, 16.505], [1.582, 4.576, 22.387], [1.584, 4.581, 24.332], [3.172, 3.667, 24.97], [3.172, 3.657, 21.757], [1.589, 4.582, 27.562], [1.592, 4.581, 29.505], [3.172, 3.666, 30.167], [3.172, 3.671, 26.911]]}, "run_times": ["r²SCAN+rVV10 relaxation of a strained layer in VASP, 2 runs (4 to 32 atoms): 80 to 2,316 s each on 16 vCPUs (AMD EPYC).", "r²SCAN and HSE06 levels of a strained layer in VASP, 2 runs (4 to 32 atoms): 302 to 3,453 s each on 16 vCPUs (AMD EPYC, Intel Xeon).", "r²SCAN levels of a strained layer, without and with spin–orbit coupling, in VASP, 2 runs (4 to 32 atoms): 46 to 1,671 s each on 16 vCPUs (AMD EPYC).", "r²SCAN relaxation of the superlattice in VASP, 2 runs (96 atoms): 1,860 to 2,216 s each on 60 vCPUs (AMD EPYC)."]}